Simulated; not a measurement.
{"property": "core-level binding energies and their shifts (XPS)", "surface": "bare Ru(0001)", "species": "Si(nPr)Cl3 (trichloro(propyl)silane), adsorbed whole. 2 of its Cl are each bonded to 1 Ru of the surface.", "structure_from": "r²SCAN+rVV10 in our DFT code relaxed it, after a search with a learned potential. It's the lowest structure found in which the adsorbate stays whole, but the search also met a lower product of a reaction. In that functional it lies at -1.11 eV from the clean slab and the free adsorbate.", "series": ["Core levels after adsorption of Si(nPr)Cl3 on the close-packed faces of bare metals, changing the metal", "Core levels after adsorption of Si(nPr)Cl3 on the metals, nitrides and oxides that meet in selective deposition, changing the surface", "Core levels after adsorption of Si(nPr)Cl3 on Ru(0001), changing how the surface is ended"], "slab": "The slab was cut from the bulk crystal, with 4 atomic layers. The lowest 2 are held at the bulk's places. Here its cell has 64 Ru, Si, 3 C, 7 H and 3 Cl in all, on 1.01 nm², which makes 0.99 of the added species per nm².", "definition": "A binding energy is the energy that takes one electron out of that atom's core shell, with the other electrons relaxed and the nuclei held, as in the main line of an X-ray photoelectron spectrum (XPS). It counts from the Fermi level. For a shift from a gas, the clean face's work function is added. A shift is this line less the other, so that a positive one is a higher binding energy. Its initial-state part is the change in the depth of the shell's Kohn–Sham level without a hole, and its final-state part is the rest, which is negative where the hole is better screened. Satellites, multiplets and vibrations are left out.", "method": "Plane-wave PAW DFT in VASP 6.6.1, in r²SCAN, RPBE and PBEsol, all on that one structure, with a cutoff of 450 eV, real-space projectors, Gaussian smearing of 0.15 eV, a shifted 3×3 mesh, and the Coulomb kernel cut off across the vacuum. The PAW files are Ru, Si_GW, C, H and Cl_GW. Each energy is the difference of two self-consistent total energies, with and without the hole (ΔSCF). The hole is spherical and has no spin, and the rest of the core is frozen. The runs have no spin. The electron goes to the Fermi level. Our own classical correction, for a charge and its mirror image with the calculated dipole, takes out the repulsion of the hole's periodic images. Charges are Bader's, from critic2, and count the hole's own. They're only a rough guide to a shift, since a hole makes its atom's basin swell, and the border between two atoms of one element moves easily. So a species' gain of Bader electrons overstates what the hole draws from the slab, most of all where its atom is bonded to the surface. A bond here is a distance within about 0.4 Å of the sum of two covalent radii.", "scale": "The calculation gives only differences, so each functional is made to match one measured line of each element, which no shift depends on: Si 2p3/2 at 107.1 eV in SiH4 gas (our estimate from the 107.3 eV that Ozaki et al., 2016 give for Si 2p, which we take for the doublet's centre); Cl 2p3/2 at 207.39 eV in HCl gas (as given by Beach, 1985); C 1s at 290.84 eV in CH4 gas (as given by Wang and Chong, 2025); Ru 3d5/2 at 280 eV from the Fermi level in ruthenium (as given by the X-Ray Data Booklet).", "known_errors": "Our lab check was on faces of metals, clean and with atoms or small molecules. r²SCAN missed 19 measured shifts of the substrate's own top atoms by 0.07 eV on average, or 20% of their mean size (RPBE by 0.06 eV and PBEsol by 0.06 eV), and by 0.1 at most, and had the right sign in 15 of the 15 of 0.2 eV or more. It missed 34 binding energies by 0.20 eV on average, or 0.05% (RPBE by 0.26 eV and PBEsol by 0.27 eV), and by 0.7 at most. In a change of those from one species or surface to another it missed by 0.29 eV, or 23% of the changes' mean size. That met our own marks. It had no case like this one, with such a species on this sort of substrate, so these values' errors may be larger. On the molecules by which we chose the PAW files, r²SCAN's shifts differed on average from those of all-electron PySCF, whose whole core relaxes, by 0.18 eV for Si (7%; 6 molecules; 0.11 eV in the final-state part alone), 0.09 eV for Cl (3%; 7 molecules; 0.03 eV in the final-state part alone), 0.05 eV for C (1%; 10 molecules; 0.03 eV in the final-state part alone) and 0.34 eV for Ru (5%; 3 molecules; 0.07 eV in the final-state part alone). In tests on Al, Cu or Ru, a line moved by 0.02 eV on average and 0.07 at most with the holes twice as far apart, at the same coverage (6 holes, in PBEsol); by 0.01 eV on average and 0.02 at most with a finer k-mesh (6 holes, in PBEsol); by 0.04 eV on average and 0.14 at most with a cutoff of 600 eV and exact projectors (6 holes, in r²SCAN). At the top of a tall species the holes' distance moved one by 0.11 eV. No thicker slab of a metal was tested. No shift of a surface species from a free molecule was checked against measurements, and such a one also has the error of the face's vacuum level. The lines are for this coverage, and include the field of the species in the other cells. In three PBEsol tests outside metals, a quarter of the coverage moved a line by 0.14 to 0.37 eV, or 14 to 27% of the species' change to the vacuum level. A line also depends on its structure: bonds 0.02 Å shorter moved one molecule's Hf 4f by 0.22 eV.", "substrate": {"about": "Its own lines are of a hole in a supercell of 96 atoms of the bulk crystal, at the slab's calculated lattice. The scales' crystals have lattices of their own, so even a pure metal's line can differ a little from the one that sets its scale.", "binding_energy_eV": {"Ru 3d5/2": {"r²SCAN": 279.99, "RPBE": 280.0, "PBEsol": 279.99}}, "clean_face's_work_function_eV": {"r²SCAN": 5.05, "RPBE": 4.87, "PBEsol": 5.17}, "work_function_with_the_species_in_r²SCAN_eV": 4.06}, "lines": [{"line": "Si 2p3/2", "atom": "Si1", "which_is": "Si in Si(nPr)Cl3, bonded to C and 3 Cl", "atoms_like_it_with_itself": 1, "bond_lengths_ang": {"C": [1.84], "Cl": [2.04, 2.07, 2.07]}, "height_over_the_clean_face's_outermost_heavy_atom_ang": 3.5, "binding_energy_eV": {"r²SCAN": 102.79, "RPBE": 102.55, "PBEsol": 102.49}, "shifts": [{"from": "free Si(nPr)Cl3's Si bonded to C and 3 Cl", "eV": {"r²SCAN": -1.06, "RPBE": -1.26, "PBEsol": -1.1}, "initial-state_part_in_r²SCAN_eV": 1.38, "final-state_part_in_r²SCAN_eV": -2.44}], "in_r²SCAN": {"bader_charge_without_and_with_the_hole_e": [2.8, 1.81], "species'_gain_of_bader_electrons_with_the_hole": 0.74, "correction_for_the_hole's_images_already_included_eV": -0.02}}, {"line": "Cl 2p3/2", "atom": "Cl2", "which_is": "Cl in Si(nPr)Cl3, bonded to Si, and to Ru of the surface", "atoms_like_it_with_itself": 2, "bond_lengths_ang": {"Si": [2.07], "surface Ru": [2.64]}, "height_over_the_clean_face's_outermost_heavy_atom_ang": 2.7, "binding_energy_eV": {"r²SCAN": 200.41, "RPBE": 200.31, "PBEsol": 200.23}, "shifts": [{"from": "free Si(nPr)Cl3's Cl bonded to Si", "eV": {"r²SCAN": -0.69, "RPBE": -0.86, "PBEsol": -0.72}, "initial-state_part_in_r²SCAN_eV": 1.83, "final-state_part_in_r²SCAN_eV": -2.52}], "in_r²SCAN": {"bader_charge_without_and_with_the_hole_e": [-0.74, -0.14], "species'_gain_of_bader_electrons_with_the_hole": 0.47, "correction_for_the_hole's_images_already_included_eV": -0.03}}, {"line": "C 1s", "atom": "C3", "which_is": "C in Si(nPr)Cl3, bonded to 2 H, C and Si", "atoms_like_it_with_itself": 1, "bond_lengths_ang": {"H": [1.1, 1.11], "C": [1.53], "Si": [1.84]}, "height_over_the_clean_face's_outermost_heavy_atom_ang": 3.4, "binding_energy_eV": {"r²SCAN": 284.59, "RPBE": 284.57, "PBEsol": 284.5}, "shifts": [{"from": "free Si(nPr)Cl3's C bonded to 2 H, C and Si", "eV": {"r²SCAN": -0.98, "RPBE": -1.12, "PBEsol": -1.02}, "initial-state_part_in_r²SCAN_eV": 1.15, "final-state_part_in_r²SCAN_eV": -2.13}], "in_r²SCAN": {"bader_charge_without_and_with_the_hole_e": [-0.75, -1.44], "species'_gain_of_bader_electrons_with_the_hole": 0.44, "correction_for_the_hole's_images_already_included_eV": -0.07}}, {"line": "Cl 2p3/2", "atom": "Cl4", "which_is": "Cl in Si(nPr)Cl3, bonded to Si", "atoms_like_it_with_itself": 1, "bond_lengths_ang": {"Si": [2.04]}, "height_over_the_clean_face's_outermost_heavy_atom_ang": 5.5, "doubt": "With a hole in every cell the work function is under 2 eV, so the species probably draws too many electrons. In one such test, putting the holes twice as far apart cut those by 30%, and the line by 0.11 eV. The hole draws much of an electron from the slab, although it lies over 4 Å above the surface. That state may be weak in a spectrum, whose main line would then lie higher.", "binding_energy_eV": {"r²SCAN": 200.68, "RPBE": 200.54, "PBEsol": 200.44}, "shifts": [{"from": "free Si(nPr)Cl3's Cl bonded to Si", "eV": {"r²SCAN": -0.42, "RPBE": -0.64, "PBEsol": -0.52}, "initial-state_part_in_r²SCAN_eV": 1.32, "final-state_part_in_r²SCAN_eV": -1.74}], "in_r²SCAN": {"bader_charge_without_and_with_the_hole_e": [-0.74, -0.1], "species'_gain_of_bader_electrons_with_the_hole": 0.64, "correction_for_the_hole's_images_already_included_eV": -0.17}}, {"line": "C 1s", "atom": "C5", "which_is": "C in Si(nPr)Cl3, bonded to 2 H and 2 C", "atoms_like_it_with_itself": 1, "bond_lengths_ang": {"H": [1.1, 1.1], "C": [1.52, 1.53]}, "height_over_the_clean_face's_outermost_heavy_atom_ang": 3.6, "binding_energy_eV": {"r²SCAN": 285.03, "RPBE": 285.0, "PBEsol": 284.9}, "shifts": [{"from": "free Si(nPr)Cl3's C bonded to 2 H and 2 C", "eV": {"r²SCAN": -0.93, "RPBE": -1.07, "PBEsol": -0.99}, "initial-state_part_in_r²SCAN_eV": 0.98, "final-state_part_in_r²SCAN_eV": -1.91}], "in_r²SCAN": {"bader_charge_without_and_with_the_hole_e": [0.05, -1.06], "species'_gain_of_bader_electrons_with_the_hole": 0.39, "correction_for_the_hole's_images_already_included_eV": -0.1}}, {"line": "C 1s", "atom": "C6", "which_is": "C in Si(nPr)Cl3, bonded to 3 H and C", "atoms_like_it_with_itself": 1, "bond_lengths_ang": {"H": [1.09, 1.09, 1.1], "C": [1.52]}, "height_over_the_clean_face's_outermost_heavy_atom_ang": 3.6, "binding_energy_eV": {"r²SCAN": 284.54, "RPBE": 284.54, "PBEsol": 284.39}, "shifts": [{"from": "free Si(nPr)Cl3's C bonded to 3 H and C", "eV": {"r²SCAN": -1.19, "RPBE": -1.32, "PBEsol": -1.24}, "initial-state_part_in_r²SCAN_eV": 0.79, "final-state_part_in_r²SCAN_eV": -1.98}], "in_r²SCAN": {"bader_charge_without_and_with_the_hole_e": [0.02, -1.1], "species'_gain_of_bader_electrons_with_the_hole": 0.36, "correction_for_the_hole's_images_already_included_eV": -0.1}}, {"line": "Ru 3d5/2", "atom": "Ru7", "which_is": "surface Ru bonded to 9 Ru, and to Cl of the species", "atoms_like_it_with_itself": 2, "bond_lengths_ang": {"Ru": "2.60 to 2.74", "species Cl": [2.64]}, "height_over_the_clean_face's_outermost_heavy_atom_ang": 0.0, "binding_energy_eV": {"r²SCAN": 279.68, "RPBE": 279.69, "PBEsol": 279.73}, "shifts": [{"from": "the substrate's own line", "eV": {"r²SCAN": -0.31, "RPBE": -0.3, "PBEsol": -0.27}, "initial-state_part_in_r²SCAN_eV": -0.25, "final-state_part_in_r²SCAN_eV": -0.06}], "in_r²SCAN": {"bader_charge_without_and_with_the_hole_e": [0.01, -0.25], "correction_for_the_hole's_images_already_included_eV": 0.0}}], "agreement_of_the_functionals": {"shifts_whose_sign_they_agree_on": 7, "shifts_whose_sign_they_disagree_on": 0, "their_mean_span": "0.15 eV, or 19% of the shifts' mean size"}, "clean_face's_top_atoms'_binding_energies_in_r²SCAN_eV": ["Ru bonded to 9 Ru, 0.0 Å deep: 279.65", "Ru bonded to 12 Ru, 2.0 Å deep: 280.16"], "structure": {"about": "In Å, with z along the outward normal. The atoms with lines are numbered, and the rest of the species and the slab's nearest atoms follow.", "cell_ang": [[10.788, 0.0, 0.0], [-5.394, 9.343, 0.0], [0.0, 0.0, 22.0]], "atoms": ["Si1 0.00 0.00 0.00", "Cl2 0.21 -1.87 -0.87", "C3 1.51 1.04 -0.13", "Cl4 -0.54 -0.30 1.94", "C5 1.27 2.53 0.07", "C6 2.58 3.31 0.08", "Ru7 0.15 -1.58 -3.49", "H 3.13 3.14 -0.86", "H 3.22 3.00 0.90", "H 2.40 4.39 0.15", "H 0.72 2.71 1.01", "H 0.63 2.90 -0.74", "H 2.23 0.64 0.60", "H 1.98 0.86 -1.12", "Cl -1.63 0.88 -0.92", "Ru 1.52 0.78 -3.54", "Ru 0.15 -3.13 -5.58", "Ru -1.20 -0.79 -5.56", "Ru -1.22 0.78 -3.49", "Ru 1.49 -0.79 -5.58", "Ru 2.84 3.11 -3.53", "Ru 1.50 -3.93 -3.54", "Ru 2.87 -1.57 -3.54", "Ru -1.22 -3.92 -3.54", "Ru -2.58 -1.60 -3.54", "Ru 0.16 3.12 -3.54", "Ru 4.19 0.76 -3.54", "Ru 6.85 0.77 -3.55", "Ru 2.83 -6.21 -3.54"]}, "run_times": ["the ground state of a slab in VASP, in PBEsol and then RPBE and then r²SCAN (78 atoms): 1,600 s on 16 vCPUs (AMD EPYC).", "a core hole of a slab in VASP, in PBEsol and then RPBE and then r²SCAN, 7 runs (78 atoms): 1,374 to 2,017 s each on 16 vCPUs (AMD EPYC, Intel Xeon)."]}